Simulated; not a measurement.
{"step": "CH3Cl* → CH3* + Cl*", "face": "Al₃Ti(110)", "about": "Part of a network of reactions for the thermal atomic layer deposition of Al3Ti on itself. The slab was cut from the crystal at rev-vdW-DF2's lattice (a = 3.833, c = 8.610 Å), and is 8.1 Å thick, with its lowest 57% of atoms held and Al outermost. In rev-vdW-DF2 it had the lowest surface energy of 23 endings of 9 low-index faces that aren't polar, each in its smallest cell, at chemical potentials midway between those of the film's equilibria with its two neighbouring solids. In rev-vdW-DF2's tests of this slab with Cl, CO and an adatom, a finer k-mesh than the energies' moved an energy of adsorption by up to 0.03 eV (1.9%), a wider cell (where the site was the same) by 0.007 eV (0.5%), and more held layers by 0.07 eV (4.5%), where the percentages are of those energies' mean size.", "method": "Plane-wave PAW DFT in our DFT code. rev-vdW-DF2 made the structures and vibrations, from starts that learned potentials proposed, and r²SCAN+rVV10, optB88-vdW and RPBE are single points on those structures. optB88-vdW is close kin to rev-vdW-DF2, so their agreement shows little, and RPBE has no dispersion, so it binds large fragments too weakly. A star marks what is adsorbed. Each fragment is alone in its cell on a clean face, where a film that grows is crowded and rough. Energies are electronic, with no zero-point energy unless they say so. The slab is Al66Ti18, with its lowest 48 atoms held, in a cell of 1.40 nm² by 25 Å, with a dipole correction. Its k-mesh is 2×2 shifted for structures and 3×3 shifted for energies, which are extrapolated from a Gaussian smearing of 0.2 eV. Each energy had a search for lower electronic states. rev-vdW-DF2's also tested for a magnet, and the other methods have spin only where it found one. Wavenumbers are with the slab held still, so by the reduced mass the stretch of a bond to one of its atoms is too low, by up to about half where that atom is much the lighter. Reactants and products are each at their lowest found, and apart, from runs that aren't among those timed here. Free molecules and solids were relaxed in rev-vdW-DF2 too, in cells and meshes of their own, and each method has one cutoff for them and the slab. Atoms count as bonded within 1.22 times the sum of their covalent radii plus 0.1 Å, and hollows of different stacking aren't told apart.", "search": "The learned potential PET-MAD began 18 scans and 40 guesses with the bonds half made, and refined the lowest, which it also tried at 24 other places. Another learned potential climbed from 32 copies of the lowest tops. DFT tried 4 of the lowest paths, and a lower one may exist. Moves between sites and conformers are taken to be faster than the step. One calculator jumped between all these structures, which is the likely cause of any warning on its trajectory's energy.", "known_errors": ["Against 15 barriers of small molecules on Ru, Rh, Ir and NiAl, derived from measurements (three are those of functionals that match molecular beams, one of them RPBE), the mean absolute error was 0.41 eV (46% of the mean size) in rev-vdW-DF2, 0.50 (55%) in r²SCAN+rVV10, 0.35 (39%) in optB88-vdW and 0.16 (18%) in RPBE. On average rev-vdW-DF2 put the 7 from the gas 0.56 eV (77%) too low, the 5 splittings on the surface 0.29 eV (31%) too low and the 3 recombinations 0.28 eV (22%) too high. In rev-vdW-DF2, 29 differences between them of over 0.2 eV (0.87 on average) were 58% off, and 86% had the right sign. So rev-vdW-DF2 missed our pass mark (0.2 eV and 25%, with differences under 50% off and 85% right in sign). RPBE met it. Trends between faces are barely tested. No measured case had a halogen, a precursor or a large ligand, or was on Mo or a silicide.", "A random 162 steps were searched again on PET-MAD alone, about three times as hard and from another seed. In rev-vdW-DF2 its top was over 0.1 eV lower (about 14% of a typical barrier) in 24, and that much higher in 11. Only 10 of the lower ones were converged saddles that lead to the products, and those were at most 0.5 eV lower.", "As a test of the program alone, VASP made r²SCAN+rVV10 single points on the same structures for 1099 steps of smaller fragments without spin. Its barriers differed from our DFT code's by a mean 0.004 eV (0.6% of their mean size), and by at most 0.03."], "outcome": "The top is a saddle that was converged on DFT's forces, with a negative curvature along its mode. DFT relaxations from its two sides gave the structures before and after it. Those could stop at 0.05 eV/Å, so either may be a shelf and no true minimum.", "top_above_the_reactants_eV": {"rev-vdW-DF2": 0.72, "r²SCAN+rVV10": 0.83, "optB88-vdW": 0.68, "RPBE": 0.88, "range": "0.20 eV, 26% of their mean size (0.15 eV without RPBE)"}, "top_above_the_free_molecule_eV": {"rev-vdW-DF2": 0.4, "r²SCAN+rVV10": 0.5, "optB88-vdW": 0.33, "RPBE": 0.93, "range": "0.60 eV, 111% of their mean size (0.17 eV without RPBE)", "signs": "agree"}, "reaction_energy_eV": {"rev-vdW-DF2": -1.43, "r²SCAN+rVV10": -1.5, "optB88-vdW": -1.51, "RPBE": -1.35, "range": "0.16 eV, 11% of their mean size (0.08 eV without RPBE)", "signs": "agree"}, "rates": {"about": "By transition-state theory, at kT/h over the highest in free energy of the top and the two sides, with no tunnelling, diffusion or count of equivalent paths. Where two fragments meet, a constant is per site, and is to be multiplied by both coverages. The adsorbate's atoms vibrate harmonically on a rigid slab, with imaginary modes and those under 50 cm⁻¹ raised to that, which understates the entropy of what is loosely bound.", "°C": [200, 300, 400], "forward": {"rev-vdW-DF2_zero_point_change_to_the_top_eV": -0.08, "rev-vdW-DF2_prefactor_over_the_top_at_300_°C_per_s": "1.4e+12", "log10_rate_constant_per_s": {"rev-vdW-DF2": [5.2, 6.5, 7.4], "r²SCAN+rVV10": [4.1, 5.6, 6.6], "optB88-vdW": [5.7, 6.9, 7.7], "RPBE": [3.5, 5.1, 6.2], "range": [2.2, 1.8, 1.5], "range_without_RPBE": [1.6, 1.3, 1.1]}}, "backward": {"rev-vdW-DF2_zero_point_change_to_the_top_eV": 0.0, "rev-vdW-DF2_prefactor_over_the_top_at_300_°C_per_s": "3.6e+12", "log10_rate_constant_per_s": {"rev-vdW-DF2": [-10.3, -6.3, -3.5], "r²SCAN+rVV10": [-12.2, -7.9, -4.8], "optB88-vdW": [-10.7, -6.6, -3.7], "RPBE": [-11.2, -7.0, -4.1], "range": [1.9, 1.6, 1.3], "range_without_RPBE": [1.9, 1.6, 1.3]}}, "from_the_gas": {"about": "Of an ideal gas that is trapped at every collision, and then either leaves or takes this step, on 15 sites a nm².", "collisions_per_site_and_s_at_10_Pa": [11000.0, 10000.0, 9500.0], "log10_chance_per_collision": {"rev-vdW-DF2": [-6.3, -5.5, -4.8], "r²SCAN+rVV10": [-7.4, -6.3, -5.6], "optB88-vdW": [-5.5, -4.8, -4.3], "RPBE": [-11.9, -10.1, -8.8], "range": [6.4, 5.3, 4.5], "range_without_RPBE": [1.9, 1.5, 1.3]}}}, "in_rev-vdW-DF2": {"apart": {"CH3Cl*": "Cl to 1 Al", "CH3*": "C to 1 Al", "Cl*": "Cl to 2 Al"}, "along_the_path": {"before": {"eV_against_the_top_on_the_structures_mesh": -0.68, "parting_C1–Cl5_Å": 1.8, "bonded": "no bond to the slab"}, "top": {"eV_against_the_top_on_the_structures_mesh": 0.0, "parting_C1–Cl5_Å": 2.34, "bonded": "Cl to 1 Al"}, "after": {"eV_against_the_top_on_the_structures_mesh": -2.2, "parting_C1–Cl5_Å": 4.35, "bonded": "C to 1 Al; Cl to 2 Al"}}, "at_the_top": {"bonds_to_the_slab_Å": {"Cl5–Al(s)": [2.35]}, "own_bonds_Å": {"C1–H2": 1.08, "C1–H3": 1.09, "C1–H4": 1.08}, "bader_charge_e": -0.51, "bader_charges_e": {"C1": -0.09, "H2": 0.07, "H3": 0.07, "H4": 0.06, "Cl5": -0.62}, "work_function_eV": {"clean": 4.3, "with_it": 4.3}, "largest_move_of_a_slab_atom_Å": 0.17, "wavenumbers_cm-1": "352i 42 56 81 120 194 201 631 747 868 1338 1361 2999 3177 3214", "structure_Å": "C1 0.00 0.00 2.42; H2 0.92 -0.12 1.86; H3 0.05 0.36 3.45; H4 -0.95 0.07 1.89; Cl5 -0.23 -2.32 2.51; Al(s) -0.12 -2.45 0.16"}}, "notes": ["No barrier was sought between the gas and its adsorbed state."], "run_times": ["a search for a fragment's poses with the learned potential PET-MAD (89 atoms): 193 s on 16 vCPUs (Intel Xeon).", "a search for a step's saddles with the learned potential PET-MAD (89 atoms): 963 s on 16 vCPUs (Intel Xeon).", "rev-vdW-DF2 search for a saddle and its ends in our DFT code, with the learned potential PET-MAD choosing the steps, 2 runs (89 atoms): 520 to 651 s each on 16 vCPUs (AMD EPYC).", "rev-vdW-DF2 relaxation of a slab in our DFT code (84 atoms): 22 s on 16 vCPUs (AMD EPYC).", "rev-vdW-DF2 single point on a slab in our DFT code, with a search for lower electronic states, 3 runs (84 to 89 atoms): 16 to 379 s each on 16 vCPUs (AMD EPYC).", "r²SCAN+rVV10 single point on a slab in our DFT code, with a search for lower electronic states, 2 runs (84 to 89 atoms): 87 to 109 s each on 16 vCPUs (AMD EPYC).", "optB88-vdW single point on a slab in our DFT code, with a search for lower electronic states, 2 runs (84 to 89 atoms): 23 to 31 s each on 16 vCPUs (AMD EPYC).", "RPBE single point on a slab in our DFT code, with a search for lower electronic states, 2 runs (84 to 89 atoms): 21 to 39 s each on 16 vCPUs (AMD EPYC).", "searches for saddles and their ends with a learned potential, and not DFT (89 atoms): 16 s on one shared H100.", "rev-vdW-DF2 force constants of an adsorbate by finite differences in our DFT code (89 atoms): 364 s on 16 vCPUs (AMD EPYC)."]}